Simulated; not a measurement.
{"formula": "CaZn2F6", "space_group": "C2/m", "property": "refractive index and optical absorption", "method": {"name": "r²SCAN by independent particles, moved to HSE06's gap, without excitons, local fields, phonons or spin–orbit coupling", "program": "dft", "known_error": "In our tests on 54 crystals with direct gaps over 1.2 eV, it missed the refractive index measured below the gap by 3% on average, while Abbe numbers were about a quarter too high, and absorption near the edge was often only half the measured."}, "notes": ["The onsets rest on HSE06's gap, which is too narrow in such halides, and leave out excitons, which lower a real edge and so take back part of that error. In our tests on five, that gap lay from 1.5 eV under the measured edge of absorption to 0.3 above it.", "Coordinates of k are in the reciprocal axes of the conventional cell.", "The remaining notes are on the crystal's structure and ground state.", "The gap of a halide in r²SCAN is typically 25 to 35% too narrow, by our tests."], "caution": "The crystal's structure or ground state is in some doubt; see the notes after the results.", "structure": {"cell": {"a": 10.235, "b": 3.87, "c": 7.086, "beta": 119.73}, "sites": [["Ca", "2a", 0, 0, 0], ["Zn", "4i", 0.1737, 0, 0.6054], ["F", "4i", 0.0161, 0, 0.693], ["F", "4i", 0.2829, 0, 0.4074], ["F", "4i", 0.3526, 0, 0.8966]], "relaxed_in": "r²SCAN", "starting_structure": "a calculated one from the Alexandria database"}, "values": {"refractive_index_at_long_wavelengths": 1.44, "electronic_permittivity": 2.08, "refractive_index_at_589_nm": 1.45, "birefringence_at_long_wavelengths": 0.008, "birefringence_at_589_nm": 0.009, "abbe_number": 93, "onset_of_direct_absorption_at_1_per_μm_eV": 7.97, "onset_above_band_gap_eV": 1.09, "onset_of_direct_absorption_at_10_per_μm_eV": 8.47, "direct_absorption_at_589_nm_per_μm": 0, "efficiency_of_an_ideal_solar_cell_0.5_μm_thick_by_direct_absorption_percent": 0.0}, "ground_state": {"method": "r²SCAN", "program": "dft", "energy_above_hull_meV_per_atom": 37, "magnetic_order": "none"}, "notes_on_the_results": {"notes": ["Every transition is moved up by 1.77 eV, which makes the least direct gap 7.39 eV, as in HSE06. The band gap in HSE06 is 6.89 eV, and without phonons nothing is absorbed between the two.", "The transition across r²SCAN's least direct gap, at a point near k = (0.1, 0, 0.01), is weak: its Kane energy 2|p|²/m is 0.07 eV, as a mean over polarisations. The first transition at that point whose mean Kane energy is 1 eV or more lies 0.74 eV higher.", "Direct absorption that is under 1 per μm, but can still matter in a thick piece, begins at the least direct gap of 7.39 eV.", "Some polarisation reaches 1 per μm at 7.69 eV, and at 8.05 eV all of them do, a spread of 0.35 eV. The first polarisation lies at 42° from c and the last at 45° from c, 4° apart.", "Up to 14 eV, the mean ε₂, smoothed by 0.1 eV, has peaks of 1.3 at 11.3 eV and 1.7 at 12.4 eV.", "The remaining notes are on the crystal's structure and ground state.", "Another structure of this formula, one from Alexandria in space group P-31m, lies 20 meV per atom below the crystal."]}, "run_times": {"this_property": ["HSE06 single point with band energies (9 atoms, 45 k-points, bands at 7 k-points): 11 s on 16 vCPUs (AMD EPYC).", "r²SCAN single point with independent-particle optics (9 atoms, 144 k-points, 72 bands, k·p interpolation between the k-points): 35 s on 4 vCPUs (AMD EPYC).", "r²SCAN single point with independent-particle optics (9 atoms, 144 k-points, 1 k-point for the optics, 24 empty bands): 13 s on 4 vCPUs (AMD EPYC).", "Together these used 6.1 vCPU-minutes."]}}